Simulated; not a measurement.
{"material": "amorphous SiO₂/largely crystalline HfO₂ with an oxide layer of 50% Ta and 50% Y, at 3.6×10¹⁴ cations/cm²", "family": "thinner and thicker dipole layers between amorphous silica and largely crystalline hafnia", "design": {"dopant": "Y", "codopant": "Ta", "share": 50, "cations": 4}, "added_cations_1e14_per_cm2": {"Ta": 1.81, "Y": 1.81}, "method": "Learned potentials made this structure. NEP89 quenched the two films, and PET-MAD relaxed them, and then, with every mass set to 25 u, melted the middle of the stack at 5000 K, held it at 3200 K for 4.5 ps, cooled it to 1400 K in 9 ps and then to 100 K, and relaxed it. r²SCAN at 500 eV (PAW, Γ point, dipole correction) then relaxed it for up to 12 steps, towards 0.12 eV/Å. Atoms tagged 0 stayed where the potentials put them, and those tagged 2 moved as one body. The undoped stacks' and crystalline oxides' values were calculated beforehand in the DFT code, with the same PAW files. A threshold shift is the vacuum step of a blank, which is the same stack with a layer of HfO₂, less this stack's. The blank's layer has as many cations as this one. What HSE06 adds to the blank is taken from a blank with eight. No cell was tested for whether bonds still join the silica to the hafnia.", "check_against_measurements": "At this dose the method failed its check. With La, Al and Y, mean shifts from the blank were 0.165 V off, where predicting no shift gives 0.166, though the three came out in the measured order. From the stack with no layer, which wasn't the check's zero, they were 0.05 V off. The measured values were interpolated or scaled from other doses, and the other elements and quantities are unchecked at this one. Measured with Ta alone, in other stacks: about +0.1 V from a cap of unknown dose (Sato et al., VLSI Symposium 2008). Measured with Y alone, in other stacks: −0.14 V for 0.1 nm of its oxide, and −0.22 V for 0.7 nm (Zheng et al., IEEE Transactions on Electron Devices, 2022).", "limits": "There is no silicon channel, gate metal or fixed charge, and the layer was put at the interface by hand. The potentials have no explicit long-range electrostatics. PET-MAD's energies favour large dipoles more than r²SCAN's do, so it probably exaggerates differences between layers. The slab's free faces can set its gap. The melt's height is fixed by an assumed volume for each oxide, which the added thickness mostly repeats.", "note": "This is one small glass. Its step scatters from glass to glass by 0.6 to 1.2 V, depending on the layer, so only the mean of many is a prediction. A state's shares are as the DFT code divides it among the atoms, and another division would give other shares.", "zero_of_the_shifts": "The blank only adds HfO₂ to HfO₂, which should shift nothing, yet its vacuum step lies 0.21 ± 0.05 V from that of the stack with no layer, for an unknown cause. So the zero of these shifts is unsure by about that much, and those from the blank were mostly more negative than the measured ones. This layer's mean shift is negative from the blank and positive from the stack with no layer, so the calculation doesn't show which way it moves a threshold.", "threshold_shift_of_all_cells_V": {"mean": -0.13, "standard_error": 0.082, "cells": 127, "mean_from_the_stack_with_no_layer": 0.084}, "r2SCAN": {"vacuum_step_hafnia_less_silica_eV": -1.365, "slab_gap_eV": 3.918, "highest_filled_state_shares": {"O": 0.95, "Si": 0.01, "Hf": 0.03, "Ta": 0.01, "Y": 0.01}, "lowest_empty_state_shares": {"O": 0.39, "Si": 0.0, "Hf": 0.61, "Ta": 0.0, "Y": 0.0}, "threshold_shift_V": 0.282, "largest_force_left_eV_per_angstrom": 2.012, "dopants": {"Ta": {"effective_coordination_number": 4.94, "oxygen_bond_angstrom": 1.937, "share_of_its_oxygens_on_Si": 0.4, "share_of_its_oxygens_on_Hf": 0.5}, "Y": {"effective_coordination_number": 5.11, "oxygen_bond_angstrom": 2.272, "share_of_its_oxygens_on_Si": 0.64, "share_of_its_oxygens_on_Hf": 0.45}}, "Si_O_Si_bridges": 42, "oxygens_on_one_Si": 12, "O_O_bonds": 0}, "structure_from_the_learned_potentials": {"cell_angstrom": [10.5, 10.5, 28.0], "elements": "O O Si Si Si Si O Si O O O Si O O O O O O O O Si Si Si Si O O O O O O O Si O O O O O O Si O Si O O O Si Si Si Si O O Si Si Si O O O Si O O O O O O Si Si Si O O O O O O Hf O O O Hf O Hf O O Hf Hf O Hf O O O O Hf O Hf Hf O O O O O O O O O O O O O O O O Hf O O Hf Hf O Hf O O O O Hf Hf Hf O Hf Hf Hf Hf O O O O O O Hf O O O O Hf Hf O O Hf Ta O O O Y O O O O Y O Ta", "tags": "010000111110011101010010010000100010011011011011111011111011000100110000112111222221222122211122112221212111111212222112121212211211222112112121111111111111", "positions_angstrom": [[1.488, 1.186, 6.976], [3.252, 1.137, 10.088], [5.208, 3.607, 6.32], [2.001, 6.512, 8.541], [0.108, 1.765, 7.671], [2.524, 10.424, 6.75], [9.234, 2.761, 11.213], [6.308, 8.589, 14.148], [2.925, 3.571, 15.798], [0.759, 7.464, 12.238], [5.823, 9.399, 12.785], [10.142, 4.735, 7.971], [2.964, 9.984, 8.269], [9.996, 8.432, 10.065], [5.023, 9.816, 10.229], [7.8, 8.059, 14.14], [0.076, 7.246, 5.177], [5.892, 4.491, 15.924], [6.92, 10.474, 6.189], [5.825, 1.996, 14.983], [5.449, 0.636, 6.523], [6.545, 5.991, 6.462], [5.778, 4.345, 17.558], [3.738, 6.014, 6.185], [5.057, 3.62, 7.937], [6.474, 3.919, 10.27], [7.717, 6.801, 5.706], [5.443, 2.107, 5.843], [2.614, 6.814, 5.353], [1.752, 9.341, 5.818], [1.992, 7.262, 9.943], [5.653, 4.68, 9.0], [9.348, 0.839, 7.161], [1.266, 7.563, 7.545], [7.344, 8.644, 10.766], [9.539, 5.99, 7.15], [3.376, 6.123, 7.77], [4.836, 7.546, 11.237], [9.426, 4.351, 10.872], [9.103, 8.836, 6.292], [5.784, 8.837, 11.233], [0.21, 1.732, 9.248], [10.342, 3.314, 7.19], [9.005, 0.246, 10.579], [6.745, 4.427, 11.838], [9.23, 7.217, 6.106], [2.35, 0.564, 11.367], [6.707, 3.303, 14.975], [4.457, 5.357, 9.871], [9.188, 4.506, 9.267], [10.071, 1.47, 10.713], [4.172, 0.146, 9.148], [4.319, 6.02, 11.352], [6.953, 3.816, 13.402], [0.311, 4.916, 11.379], [9.31, 8.169, 19.007], [0.972, 8.204, 10.825], [7.96, 9.428, 8.386], [0.895, 1.304, 11.626], [7.59, 8.499, 17.146], [6.523, 4.466, 5.894], [3.907, 4.44, 5.757], [3.986, 0.092, 6.003], [8.592, 9.298, 9.932], [1.427, 7.761, 5.928], [8.323, 10.082, 6.959], [8.216, 5.125, 11.703], [5.521, 5.363, 12.243], [5.176, 6.732, 5.995], [1.083, 5.178, 8.581], [6.45, 5.825, 8.113], [5.37, 0.556, 8.142], [7.67, 1.716, 18.742], [4.363, 8.318, 17.037], [7.528, 4.262, 21.001], [5.812, 5.646, 18.638], [0.535, 1.704, 18.661], [0.428, 3.097, 16.696], [7.529, 8.043, 22.38], [0.534, 6.796, 20.798], [4.029, 4.268, 21.01], [5.779, 5.379, 21.284], [4.027, 8.046, 22.386], [9.189, 5.595, 19.132], [5.779, 0.135, 21.293], [0.529, 4.267, 21.01], [9.278, 1.497, 22.773], [7.67, 0.488, 17.217], [2.278, 1.502, 22.78], [4.028, 2.798, 22.404], [5.779, 1.499, 22.77], [7.614, 7.015, 18.571], [5.89, 9.658, 17.388], [2.241, 0.398, 19.118], [2.279, 9.194, 22.817], [2.279, 3.947, 22.823], [5.337, 7.274, 14.348], [3.646, 5.95, 17.013], [9.275, 3.942, 22.822], [0.532, 9.521, 21.0], [4.021, 1.549, 20.817], [7.117, 3.518, 18.016], [2.277, 6.752, 22.764], [4.505, 3.453, 18.027], [7.527, 1.544, 20.815], [9.306, 0.368, 19.196], [2.167, 2.899, 18.728], [5.857, 8.231, 18.987], [10.074, 5.74, 14.069], [3.634, 7.186, 15.327], [2.302, 8.227, 18.588], [4.017, 6.797, 20.8], [9.206, 4.364, 17.3], [0.531, 8.044, 22.385], [5.781, 9.19, 22.812], [2.279, 0.14, 21.298], [7.529, 9.517, 20.994], [2.208, 6.146, 14.561], [0.381, 8.391, 17.012], [4.027, 9.522, 21.0], [0.55, 7.053, 18.638], [0.528, 2.797, 22.405], [3.871, 1.629, 18.693], [9.28, 6.747, 22.752], [9.285, 9.571, 17.548], [9.279, 5.378, 21.284], [2.278, 5.384, 21.289], [2.127, 9.655, 16.996], [5.771, 0.684, 19.063], [5.782, 3.944, 22.823], [0.422, 0.376, 17.169], [0.524, 5.524, 17.302], [5.777, 6.75, 22.751], [0.53, 1.549, 20.818], [7.529, 2.795, 22.401], [2.333, 5.709, 19.197], [1.821, 9.561, 10.995], [9.277, 9.188, 22.81], [9.387, 2.873, 18.745], [2.281, 4.504, 17.484], [9.28, 0.134, 21.293], [4.0, 0.398, 17.11], [7.527, 6.791, 20.796], [4.056, 7.147, 18.655], [1.472, 2.72, 15.099], [2.742, 8.972, 15.245], [2.932, 5.736, 12.054], [2.092, 0.994, 15.181], [4.223, 0.538, 14.507], [8.108, 5.987, 16.832], [8.237, 3.566, 15.58], [1.258, 3.641, 13.547], [5.87, 9.664, 15.309], [8.08, 5.979, 14.463], [3.281, 0.663, 12.649], [1.136, 5.701, 12.989]]}, "structure_after_r2SCAN": {"cell_angstrom": [10.5, 10.5, 28.0], "elements": "O O Si Si Si Si O Si O O O Si O O O O O O O O Si Si Si Si O O O O O O O Si O O O O O O Si O Si O O O Si Si Si Si O O Si Si Si O O O Si O O O O O O Si Si Si O O O O O O Hf O O O Hf O Hf O O Hf Hf O Hf O O O O Hf O Hf Hf O O O O O O O O O O O O O O O O Hf O O Hf Hf O Hf O O O O Hf Hf Hf O Hf Hf Hf Hf O O O O O O Hf O O O O Hf Hf O O Hf Ta O O O Y O O O O Y O Ta", "tags": "010000111110011101010010010000100010011011011011111011111011000100110000112111222221222122211122112221212111111212222112121212211211222112112121111111111111", "positions_angstrom": [[1.488, 1.186, 6.976], [3.299, 1.113, 10.141], [5.208, 3.607, 6.32], [2.001, 6.512, 8.541], [0.108, 1.765, 7.671], [2.524, 10.424, 6.75], [9.324, 2.789, 11.183], [6.68, 8.46, 13.723], [3.493, 2.977, 14.952], [0.958, 7.384, 12.32], [5.905, 9.351, 12.529], [10.142, 4.735, 7.971], [2.964, 9.984, 8.269], [10.143, 8.502, 10.137], [4.988, 9.669, 10.128], [8.188, 8.019, 13.58], [0.076, 7.246, 5.177], [6.274, 4.172, 15.216], [6.92, 10.474, 6.189], [6.207, 1.587, 14.838], [5.449, 0.636, 6.523], [6.545, 5.991, 6.462], [6.091, 3.997, 16.875], [3.738, 6.014, 6.185], [5.057, 3.62, 7.937], [6.584, 3.839, 10.068], [7.717, 6.801, 5.706], [5.443, 2.107, 5.843], [2.614, 6.814, 5.353], [1.752, 9.341, 5.818], [2.071, 7.231, 9.966], [5.653, 4.68, 9.0], [9.348, 0.839, 7.161], [1.266, 7.563, 7.545], [7.493, 8.584, 10.662], [9.539, 5.99, 7.15], [3.376, 6.123, 7.77], [5.286, 7.304, 11.001], [9.498, 4.38, 10.864], [9.103, 8.836, 6.292], [5.928, 8.748, 11.01], [0.277, 1.714, 9.245], [10.342, 3.314, 7.19], [8.969, 0.284, 10.503], [6.821, 4.102, 11.656], [9.23, 7.217, 6.106], [2.319, 0.587, 11.365], [7.02, 2.863, 14.429], [4.43, 5.188, 9.986], [9.199, 4.533, 9.275], [10.049, 1.467, 10.663], [4.172, 0.146, 9.148], [4.579, 5.934, 11.439], [6.896, 2.92, 12.769], [0.334, 5.069, 11.305], [9.659, 7.774, 18.365], [1.102, 8.161, 10.923], [7.96, 9.428, 8.386], [0.809, 1.196, 11.649], [7.871, 8.032, 16.525], [6.523, 4.466, 5.894], [3.907, 4.44, 5.757], [3.986, 0.092, 6.003], [8.71, 9.295, 9.884], [1.427, 7.761, 5.928], [8.323, 10.082, 6.959], [8.224, 4.979, 11.761], [5.673, 5.045, 12.255], [5.176, 6.732, 5.995], [1.083, 5.178, 8.581], [6.45, 5.825, 8.113], [5.37, 0.556, 8.142], [8.019, 1.36, 18.028], [4.75, 7.837, 16.301], [7.87, 3.907, 20.303], [6.184, 5.235, 18.018], [0.894, 1.253, 17.987], [0.838, 2.777, 15.481], [7.871, 7.688, 21.682], [0.876, 6.441, 20.1], [4.371, 3.913, 20.312], [6.121, 5.024, 20.586], [4.369, 7.691, 21.688], [9.541, 5.205, 18.458], [6.121, -0.22, 20.594], [0.871, 3.912, 20.312], [9.62, 1.142, 22.074], [7.998, 0.024, 16.62], [2.62, 1.147, 22.082], [4.37, 2.443, 21.706], [6.121, 1.144, 22.072], [7.956, 6.58, 17.956], [6.199, 9.236, 16.908], [2.572, 0.031, 18.466], [2.621, 8.839, 22.119], [2.621, 3.592, 22.125], [5.879, 7.041, 13.889], [4.276, 5.467, 16.323], [9.617, 3.587, 22.124], [0.874, 9.166, 20.302], [4.363, 1.194, 20.119], [7.429, 3.128, 17.27], [2.619, 6.397, 22.065], [4.828, 3.08, 17.315], [7.869, 1.189, 20.117], [9.618, -0.002, 18.551], [2.443, 2.478, 17.714], [6.145, 7.825, 18.417], [10.19, 5.358, 13.985], [3.976, 6.72, 14.608], [2.627, 7.804, 17.873], [4.359, 6.442, 20.102], [9.614, 3.971, 16.421], [0.873, 7.689, 21.687], [6.123, 8.835, 22.114], [2.621, -0.215, 20.6], [7.871, 9.162, 20.296], [2.242, 5.556, 14.787], [0.662, 7.926, 16.295], [4.369, 9.166, 20.302], [0.886, 6.61, 17.947], [0.87, 2.442, 21.706], [4.171, 1.282, 17.994], [9.622, 6.392, 22.054], [9.569, 9.137, 16.92], [9.621, 5.023, 20.586], [2.62, 5.029, 20.591], [2.351, 9.232, 16.23], [6.108, 0.333, 18.416], [6.124, 3.589, 22.125], [0.628, -0.085, 16.555], [0.858, 5.026, 16.717], [6.119, 6.395, 22.052], [0.872, 1.194, 20.119], [7.871, 2.44, 21.702], [2.718, 5.286, 18.417], [1.98, 9.528, 11.104], [9.619, 8.832, 22.112], [9.789, 2.456, 17.779], [2.711, 4.176, 16.505], [9.622, -0.221, 20.595], [4.353, -0.092, 16.544], [7.869, 6.436, 20.098], [4.376, 6.721, 17.952], [2.059, 2.232, 14.141], [3.058, 8.443, 14.53], [3.41, 6.159, 12.552], [2.413, 0.458, 14.944], [4.626, 0.309, 14.221], [8.379, 5.552, 16.226], [8.577, 3.188, 14.781], [1.774, 3.58, 12.871], [6.256, 9.444, 14.899], [8.077, 5.934, 14.074], [3.035, 1.115, 12.722], [1.246, 5.534, 13.036]]}, "run_times": ["melt and quench of 2 cells with the learned potential PET-MAD, 64 runs (156 atoms): 2,221 to 5,518 s each on 4 vCPUs (AMD EPYC, Intel Xeon).", "r²SCAN relaxation, 127 runs (156 atoms): 96 to 543 s each on 16 vCPUs (AMD EPYC, Intel Xeon).", "HSE06 single point, 4 runs (156 atoms): 345 to 803 s each on 16 vCPUs (AMD EPYC, Intel Xeon)."]}